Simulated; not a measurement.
{"formula": "Ba7SrCu7CoO24", "space_group": "R3m", "property": "relaxed structure and formation energy", "method": {"name": "r²SCAN", "program": "dft", "known_error": "On oxides and halides in our tests, it missed measured formation enthalpies by 0.07 eV per atom and volumes by 1% on average. Its competing phases and elements may have used any of our builds. Put on one zero, their energies agreed within 0.13 meV per atom in nine of ten, but about one magnetic run in fifty ended in another state."}, "notes": ["A learned potential took the relaxation's first steps, and DFT finished it. No distortion of lower symmetry was looked for, except any that an order of spins or orbitals brings, so the crystal may be unstable against one.", "The hull is built from a list of measured and predicted phases of these elements, in the same method. Most of those were relaxed by a learned potential and then loosely by DFT, which in a few left the potential's cell as it was.", "In our tests the cohesive energies of 22 transition metals missed by 0.4 eV per atom on average, and a compound carries its elements' errors in proportion.", "The states at the Fermi level are averaged over about 0.1 eV.", "A label such as Ba1 counts that element's sites, in the structure's order.", "Without a U, r²SCAN can turn an insulating oxide or halide with moments into a metal.", "r²SCAN can give a metal moments that are too large, or that the real one lacks, and can choose the wrong order."], "structure": {"cell": {"a": 11.124, "c": 13.615}, "sites": [["Ba", "3a", 0, 0, 0], ["Ba", "9b", 0.1659, 0.8341, 0.3322], ["Ba", "9b", 0.1675, 0.8325, 0.8329], ["Sr", "3a", 0, 0, 0.4968], ["Cu", "3a", 0, 0, 0.2496], ["Cu", "9b", 0.167, 0.833, 0.0827], ["Cu", "9b", 0.1664, 0.8336, 0.5823], ["Co", "3a", 0, 0, 0.7476], ["O", "9b", 0.079, 0.921, 0.6667], ["O", "9b", 0.0838, 0.9162, 0.1663], ["O", "9b", 0.2518, 0.7482, 0.0029], ["O", "9b", 0.2534, 0.7466, 0.4948], ["O", "18c", 0.001, 0.2446, 0.4995], ["O", "18c", 0.0828, 0.4156, 0.6652]], "relaxed_in": "r²SCAN", "before_relaxation": {"source": "a calculated one from the Materials Project", "space_group": "R3m", "cell": {"a": 11.305, "c": 13.836}, "sites": [["Ba", "3a", 0, 0, 0], ["Ba", "9b", 0.166, 0.834, 0.3323], ["Ba", "9b", 0.1673, 0.8327, 0.8328], ["Sr", "3a", 0, 0, 0.4971], ["Cu", "3a", 0, 0, 0.2494], ["Cu", "9b", 0.1667, 0.8333, 0.0825], ["Cu", "9b", 0.1666, 0.8334, 0.5822], ["Co", "3a", 0, 0, 0.7477], ["O", "9b", 0.0795, 0.9205, 0.6655], ["O", "9b", 0.0835, 0.9165, 0.1665], ["O", "9b", 0.252, 0.748, 0.0029], ["O", "9b", 0.2525, 0.7475, 0.4959], ["O", "18c", 0.0007, 0.2445, 0.4996], ["O", "18c", 0.083, 0.4156, 0.6654]]}}, "values": {"formation_energy_eV_per_atom": -1.516, "energy_above_hull_meV_per_atom": 178, "cohesive_energy_eV_per_atom": 4.42, "band_gap_eV": 0.0, "states_at_fermi_level_per_eV_per_atom": 0.62, "unenhanced_sommerfeld_coefficient_mJ_per_K2_per_mol_of_atoms": 1.46, "density_g_per_cm3": 6.61, "volume_Å3_per_atom": 12.16, "magnetic_order": "ferromagnetic", "kind_of_order_is_decided_in_this_method": true, "net_moment_μB_per_formula_unit": 5.54, "dimensions_of_bonding": 3, "is_polar": true, "nearest_neighbours_Å": {"Co–O": 1.88, "Cu–O": 1.95, "Sr–O": 2.69, "Ba–O": 2.76}, "neighbours": {"Ba1, Ba2 and Ba3": "12 O at 2.76 to 2.85 Å [BaO₁₂ cuboctahedron]", "Sr": "12 O (3 at 2.69, 6 at 2.72 and 3 at 2.77 Å) [SrO₁₂ cuboctahedron]", "Cu1, Cu2 and Cu3": "6 O at 1.95 to 2.06 Å [CuO₆ octahedron]", "Co": "6 O (3 at 1.88 and 3 at 1.89 Å) [CoO₆ octahedron]", "O1": "1 Co at 1.88 Å, 1 Cu at 2.04 Å (Co–O–Cu 178°), 1 Sr at 2.77 Å and 3 Ba (2 at 2.79 and 1 at 2.83 Å)", "O2 and O6": "2 Cu at 1.96 to 1.98 Å (180° apart) and 4 Ba at 2.76 to 2.79 Å", "O3 and O5": "2 Cu at 1.95 to 1.97 Å (177° apart), 1 Sr at 2.69 to 2.72 Å and 3 Ba at 2.77 to 2.85 Å", "O4": "1 Co at 1.89 Å, 1 Cu at 2.06 Å (Co–O–Cu 180°) and 4 Ba (1 at 2.78 and 3 at 2.80 Å)"}, "shortest_distances_of_other_pairs_Å": {"Sr–Cu": 3.37, "Ba–Cu": 3.39, "Ba–Co": 3.41, "Sr–Co": 3.41, "Ba–Sr": 3.91, "Ba–Ba": 3.91, "Cu–Co": 3.92, "Cu–Cu": 3.92}, "lowest_mixture_of_other_formulas": [{"formula": "BaCu2O4", "space_group": "Cmmm", "share_of_atoms": 0.438, "formation_energy_eV_per_atom": -1.446, "structure_is_from": "our own calculations"}, {"formula": "BaO2", "space_group": "I4/mmm", "share_of_atoms": 0.263, "formation_energy_eV_per_atom": -2.087, "structure_is_from": "the Materials Project"}, {"formula": "SrCu2O4", "space_group": "I4_1/a", "share_of_atoms": 0.175, "formation_energy_eV_per_atom": -1.467, "structure_is_by_analogy": true}, {"formula": "BaCoO3", "space_group": "P6_3/mmc", "share_of_atoms": 0.125, "formation_energy_eV_per_atom": -2.052, "structure_is_from": "the Materials Project"}], "energy_above_that_mixture_meV_per_atom": 178}, "notes_on_the_results": {"notes": ["Through its 12 O, Ba1 shares faces with 6 Ba, 7 Cu and 1 Co, and corners with 12 Ba. Through its 12 O, Ba2 shares faces with 4 Ba, 2 Sr, 7 Cu and 1 Co, and corners with 12 Ba. Through its 12 O, Ba3 shares faces with 6 Ba, 7 Cu and 1 Co, and corners with 8 Ba and 4 Sr. Through its 12 O, Sr shares faces with 6 Ba, 7 Cu and 1 Co, and corners with 12 Ba. Through their 6 O, Cu1 and Cu2 each share faces with 7 Ba and 1 Sr, and corners with 6 Cu (Cu–O–Cu 177 to 180°). Through its 6 O, Cu3 shares faces with 7 Ba and 1 Sr, and corners with 4 Cu (Cu–O–Cu 177 to 180°) and 2 Co. Through its 6 O, Co shares faces with 7 Ba and 1 Sr, and corners with 6 Cu.", "The formation energy is relative to bcc Ba, fcc Sr (ferromagnetic in r²SCAN, unlike the real metal; the moments lower that metal by about 8 meV per Sr atom), fcc Cu, ferromagnetic fcc Co (lower in r²SCAN than its usual form) and O₂ molecules.", "No other structure of this formula was found to lie lower."]}, "run_times": {"relaxation_and_ground_state": ["The learned potential PET-OMat, first guess at the structure, which DFT may not use (40 atoms): 8 s on 4 vCPUs (Intel Xeon).", "r²SCAN single point, 23 runs (spin-polarised): from 16 s (40 atoms, 32 k-points, light settings) to 11 min (80 atoms, 32 k-points, light settings) on 16 vCPUs, summing to 31 min.", "r²SCAN single point (40 atoms, 54 k-points, light settings): 59 s on 4 vCPUs (Intel Xeon).", "r²SCAN relaxation (40 atoms, 108 k-points, spin-polarised, 7 steps): 70 s on 16 vCPUs (AMD EPYC).", "r²SCAN single point with band energies (40 atoms, 196 k-points, bands at 69 k-points, spin-polarised): 3.6 min on 16 vCPUs (Intel Xeon).", "Together these used 9.6 vCPU-hours."]}}